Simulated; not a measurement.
{"formula": "Rb2KSnF8", "space_group": "P2/m", "property": "magnetocrystalline anisotropy and orbital moments", "method": {"name": "r²SCAN with spin–orbit coupling, by second variation with a local stand-in for r²SCAN's exchange–correlation kernel in the spins' response", "program": "dft", "known_error": "Our tests hardly cover such a crystal, and so don't give its error."}, "notes": ["These values belong to the calculated collinear order, which may well not be the real one, and another order would have others.", "Orbital moments are means over a site's atoms, within atomic spheres, in second variation, and positive where parallel to the atom's spin.", "The finest k-mesh has 320 points, with 133 empty bands and a smearing of 0.05 eV.", "The anisotropy is for 0 K, and includes the dipolar energy. We haven't tested the orbital moments against measurements.", "An element's sites are numbered as they come in the structure.", "The remaining notes are on the crystal's structure and ground state.", "Where the moments lie on non-metals, the gap in r²SCAN can be far narrower than a hybrid functional's.", "r²SCAN can choose the wrong magnetic order, or give one to a crystal that really has none."], "caution": "Some of these results are doubtful; see the notes after them.", "values": {"anisotropy_constant_MJ_per_m3": 0.011, "anisotropy_energy_meV_per_magnetic_atom": 0.0079, "easy_axis": "c", "hard_axis": "b", "direction_is_clear_of_the_known_error": false, "orbital_moments_μB": {"spins along c": {"F1": 0.0}, "spins along [1 0 0.07]": {"F1": 0.004}}}, "structure": {"cell": {"a": 5.129, "b": 7.944, "c": 5.741, "beta": 94.71}, "sites": [["Rb", "2i", 0, 0.2633, 0], ["K", "1g", 0.5, 0, 0.5], ["Sn", "1h", 0.5, 0.5, 0.5], ["F", "2m", -0.0019, 0, 0.3293], ["F", "2n", 0.1563, 0.5, 0.3218], ["F", "4o", 0.4056, 0.3159, 0.7123]], "relaxed_in": "r²SCAN", "starting_structure": "a calculated one from the Alexandria database"}, "ground_state": {"method": "r²SCAN", "program": "dft", "energy_above_hull_meV_per_atom": 59, "magnetic_order": "ferromagnetic", "kind_of_order_is_decided_in_this_method": false}, "notes_on_the_results": {"notes": ["These values may be far off, even in sign, since it is an insulator in which F's moment isn't that of a d shell.", "Spin–orbit coupling is added to the collinear state by second variation. In r²SCAN the spin moments within atomic spheres are F1 0.48 μB. Without spin–orbit coupling, and on a rough k-mesh, the gap is about 2.2 eV.", "The easiest direction comes out as c. Spins along [1 0 0.07] cost 0.0079 meV per magnetic atom more, and along b, the hardest, 0.0091. The barrier between the first two is K = 0.0108 MJ/m³. K is less than semilocal functionals usually miss by in an insulator, so which direction is easier isn't settled.", "In meV per magnetic atom, the energy along [1 0 0.07] less that along c is made of +0.0046 from spin–orbit coupling in second variation and +0.0032 from the dipolar fields of every atom's moment, an anion's too (without a sample's shape). Half the change in each element's spin–orbit energy is Rb −0.0012, K +0.0000, Sn +0.0000, F +0.0059. That splits what two elements cause together equally between them, and would add up to the first part if second order were exact.", "The remaining notes are on the crystal's structure and ground state.", "The magnetic order is undecided, since the lowest states are too close to rank with confidence.", "The gap depends on the order: in r²SCAN and on the same k-points, another state, with opposed spins and no net moment, has a gap that is 0.09 eV wider."]}, "run_times": {"this_property": ["r²SCAN single point with force-theorem magnetic anisotropy (12 atoms, 40 k-points, spin-polarised): 1.9 min on 4 vCPUs (Intel Xeon).", "r²SCAN single point with force-theorem magnetic anisotropy (12 atoms, 40 k-points, 320-point k-mesh for the non-self-consistent bands, spin-polarised): 91 s on 16 vCPUs (Intel Xeon).", "pymatgen, Ewald sums of magnetic dipoles: 1 s on 4 vCPUs (AMD EPYC).", "Together these used 32 vCPU-minutes."]}}